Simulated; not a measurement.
{"series": "on hydroxylated α-Al₂O₃(0001), with 15.3 bridging OH per nm²: MgCp₂ loses one Cp after another, the first as it arrives from the gas", "what_changes": "the number of ligands already lost", "about": "These values are gathered from the members' own records, and the series may have further members that aren't given here. A pair of members is compared in the methods that have both. The methods disagree on it if two put it in opposite orders, each by more than any stated margin, and it's otherwise too close to tell if one is within that margin. Signs are counted likewise. A percentage is null where the mean size is within the margin. Agreement between methods doesn't show that they're right.", "quantities": [{"quantity": "the barrier from the lowest earlier minimum on the surface to the saddle, in eV", "methods_and_checks": ["Plane-wave PAW DFT on slabs in the DFT code, with no zero-point terms. A learned potential proposed the structures, r²SCAN+rVV10 converged them, and any other method is a single point on those. This sort of step missed our check against measurements. Against 4 measured apparent activation energies, of silanes with silica's OH and of water with Al–CH₃, with zero-point terms added, r²SCAN+rVV10 was off by 0.27 eV on average (31% of their mean size), and too low in 2. On the same structures the error was 0.26 eV (30%) in HSE06-D3(BJ), 0.28 eV (33%) in rev-vdW-DF2, 0.48 eV (56%) in RPBE. Of 5 differences over 0.3 eV between those cases, r²SCAN+rVV10 had the right sign in 3, and was off by 0.45 eV (55%) on average. One reference was measured in supercritical CO₂, and one is our slope through two measured rates. No barrier of a metal precursor, or on a nitride, was checked. As a rough test of energies, one molecule's ligand exchanges in r²SCAN+rVV10 released this share of a whole cycle's measured heat, which includes the film's condensation: 72% for Al₂O₃. RPBE has no dispersion term, so can put a state that dispersion binds, as it does a large adsorbed molecule, far too high. The methods' agreement is therefore also counted without it."], "members": [{"member": "0", "note": "Its own record lists a doubt. Its largest rise ends at a product far above its lowest.", "r²SCAN+rVV10": 0.79, "HSE06-D3(BJ)": 0.95, "rev-vdW-DF2": 0.85, "RPBE": 0.64, "ωB97M-V": 0.84}, {"member": "1", "r²SCAN+rVV10": 0.87, "HSE06-D3(BJ)": 0.88, "rev-vdW-DF2": 0.74, "RPBE": 0.93, "ωB97M-V": 1.01}], "agreement": {"margin": 0.03, "all methods but RPBE": {"on_each_member's_sign": {"agree": 2, "disagree": 0}, "on_each_pair's_order": {"agree": 0, "disagree": 1}}, "all methods": {"on_each_member's_sign": {"agree": 2, "disagree": 0}, "on_each_pair's_order": {"agree": 0, "disagree": 1}}, "HSE06-D3(BJ) against r²SCAN+rVV10": {"on_each_member's_sign": {"agree": 2, "disagree": 0}, "on_each_pair's_order": {"agree": 0, "disagree": 1}, "mean_difference": 0.085, "mean_absolute_difference_as_percent_of_the_mean_size": 10.2, "mean_absolute_difference_in_changes_between_members_as_percent_of_their_mean_size": 187.5}, "rev-vdW-DF2 against r²SCAN+rVV10": {"on_each_member's_sign": {"agree": 2, "disagree": 0}, "on_each_pair's_order": {"agree": 0, "disagree": 1}, "mean_difference": -0.035, "mean_absolute_difference_as_percent_of_the_mean_size": 11.4, "mean_absolute_difference_in_changes_between_members_as_percent_of_their_mean_size": 237.5}, "ωB97M-V against r²SCAN+rVV10": {"on_each_member's_sign": {"agree": 2, "disagree": 0}, "on_each_pair's_order": {"agree": 1, "disagree": 0}, "mean_difference": 0.095, "mean_absolute_difference_as_percent_of_the_mean_size": 11.4, "mean_absolute_difference_in_changes_between_members_as_percent_of_their_mean_size": 112.5}, "RPBE against r²SCAN+rVV10": {"on_each_member's_sign": {"agree": 2, "disagree": 0}, "on_each_pair's_order": {"agree": 1, "disagree": 0}, "mean_difference": -0.045, "mean_absolute_difference_as_percent_of_the_mean_size": 12.7, "mean_absolute_difference_in_changes_between_members_as_percent_of_their_mean_size": 262.5}}}, {"quantity": "the largest rise on the whole way from the reactants to the products, any desorption included, in eV", "methods_and_checks": ["Plane-wave PAW DFT on slabs in the DFT code, with no zero-point terms. A learned potential proposed the structures, r²SCAN+rVV10 converged them, and any other method is a single point on those. This sort of step missed our check against measurements. Against 4 measured apparent activation energies, of silanes with silica's OH and of water with Al–CH₃, with zero-point terms added, r²SCAN+rVV10 was off by 0.27 eV on average (31% of their mean size), and too low in 2. On the same structures the error was 0.26 eV (30%) in HSE06-D3(BJ), 0.28 eV (33%) in rev-vdW-DF2, 0.48 eV (56%) in RPBE. Of 5 differences over 0.3 eV between those cases, r²SCAN+rVV10 had the right sign in 3, and was off by 0.45 eV (55%) on average. One reference was measured in supercritical CO₂, and one is our slope through two measured rates. No barrier of a metal precursor, or on a nitride, was checked. As a rough test of energies, one molecule's ligand exchanges in r²SCAN+rVV10 released this share of a whole cycle's measured heat, which includes the film's condensation: 72% for Al₂O₃. RPBE has no dispersion term, so can put a state that dispersion binds, as it does a large adsorbed molecule, far too high. The methods' agreement is therefore also counted without it."], "members": [{"member": "0", "note": "Its own record lists a doubt. Its largest rise ends at a product far above its lowest.", "r²SCAN+rVV10": 0.98, "HSE06-D3(BJ)": 1.09, "rev-vdW-DF2": 0.85, "RPBE": 0.92, "ωB97M-V": 0.91}, {"member": "1", "r²SCAN+rVV10": 1.69, "HSE06-D3(BJ)": 1.65, "rev-vdW-DF2": 1.45, "RPBE": 0.93, "ωB97M-V": 1.65}], "agreement": {"margin": 0.03, "all methods but RPBE": {"on_each_member's_sign": {"agree": 2, "disagree": 0}, "on_each_pair's_order": {"agree": 1, "disagree": 0}}, "all methods": {"on_each_member's_sign": {"agree": 2, "disagree": 0}, "on_each_pair's_order": {"agree": 0, "disagree": 0, "too_close_to_tell": 1}}, "HSE06-D3(BJ) against r²SCAN+rVV10": {"on_each_member's_sign": {"agree": 2, "disagree": 0}, "on_each_pair's_order": {"agree": 1, "disagree": 0}, "mean_difference": 0.035, "mean_absolute_difference_as_percent_of_the_mean_size": 5.6, "mean_absolute_difference_in_changes_between_members_as_percent_of_their_mean_size": 21.1}, "rev-vdW-DF2 against r²SCAN+rVV10": {"on_each_member's_sign": {"agree": 2, "disagree": 0}, "on_each_pair's_order": {"agree": 1, "disagree": 0}, "mean_difference": -0.185, "mean_absolute_difference_as_percent_of_the_mean_size": 13.9, "mean_absolute_difference_in_changes_between_members_as_percent_of_their_mean_size": 15.5}, "ωB97M-V against r²SCAN+rVV10": {"on_each_member's_sign": {"agree": 2, "disagree": 0}, "on_each_pair's_order": {"agree": 1, "disagree": 0}, "mean_difference": -0.055, "mean_absolute_difference_as_percent_of_the_mean_size": 4.1, "mean_absolute_difference_in_changes_between_members_as_percent_of_their_mean_size": 4.2}, "RPBE against r²SCAN+rVV10": {"on_each_member's_sign": {"agree": 2, "disagree": 0}, "on_each_pair's_order": {"agree": 0, "disagree": 0, "too_close_to_tell": 1}, "mean_difference": -0.41, "mean_absolute_difference_as_percent_of_the_mean_size": 30.7, "mean_absolute_difference_in_changes_between_members_as_percent_of_their_mean_size": 98.6}}}, {"quantity": "the reaction energy, in eV", "methods_and_checks": ["Plane-wave PAW DFT on slabs in the DFT code, with no zero-point terms. A learned potential proposed the structures, r²SCAN+rVV10 converged them, and any other method is a single point on those. This sort of step missed our check against measurements. Against 4 measured apparent activation energies, of silanes with silica's OH and of water with Al–CH₃, with zero-point terms added, r²SCAN+rVV10 was off by 0.27 eV on average (31% of their mean size), and too low in 2. On the same structures the error was 0.26 eV (30%) in HSE06-D3(BJ), 0.28 eV (33%) in rev-vdW-DF2, 0.48 eV (56%) in RPBE. Of 5 differences over 0.3 eV between those cases, r²SCAN+rVV10 had the right sign in 3, and was off by 0.45 eV (55%) on average. One reference was measured in supercritical CO₂, and one is our slope through two measured rates. No barrier of a metal precursor, or on a nitride, was checked. As a rough test of energies, one molecule's ligand exchanges in r²SCAN+rVV10 released this share of a whole cycle's measured heat, which includes the film's condensation: 72% for Al₂O₃. RPBE has no dispersion term, so can put a state that dispersion binds, as it does a large adsorbed molecule, far too high. The methods' agreement is therefore also counted without it."], "members": [{"member": "0", "note": "Its own record lists a doubt. Its largest rise ends at a product far above its lowest.", "r²SCAN+rVV10": -1.28, "HSE06-D3(BJ)": -1.49, "rev-vdW-DF2": -1.26, "RPBE": -0.65, "ωB97M-V": -1.39}, {"member": "1", "r²SCAN+rVV10": 1.69, "HSE06-D3(BJ)": 1.65, "rev-vdW-DF2": 1.45, "RPBE": 0.91, "ωB97M-V": 1.65}], "agreement": {"margin": 0.03, "all methods but RPBE": {"on_each_member's_sign": {"agree": 2, "disagree": 0}, "on_each_pair's_order": {"agree": 1, "disagree": 0}}, "all methods": {"on_each_member's_sign": {"agree": 2, "disagree": 0}, "on_each_pair's_order": {"agree": 1, "disagree": 0}}, "HSE06-D3(BJ) against r²SCAN+rVV10": {"on_each_member's_sign": {"agree": 2, "disagree": 0}, "on_each_pair's_order": {"agree": 1, "disagree": 0}, "mean_difference": -0.125, "mean_absolute_difference_as_percent_of_the_mean_size": 8.4, "mean_absolute_difference_in_changes_between_members_as_percent_of_their_mean_size": 5.7}, "rev-vdW-DF2 against r²SCAN+rVV10": {"on_each_member's_sign": {"agree": 2, "disagree": 0}, "on_each_pair's_order": {"agree": 1, "disagree": 0}, "mean_difference": -0.11, "mean_absolute_difference_as_percent_of_the_mean_size": 8.8, "mean_absolute_difference_in_changes_between_members_as_percent_of_their_mean_size": 8.8}, "ωB97M-V against r²SCAN+rVV10": {"on_each_member's_sign": {"agree": 2, "disagree": 0}, "on_each_pair's_order": {"agree": 1, "disagree": 0}, "mean_difference": -0.075, "mean_absolute_difference_as_percent_of_the_mean_size": 5.1, "mean_absolute_difference_in_changes_between_members_as_percent_of_their_mean_size": 2.4}, "RPBE against r²SCAN+rVV10": {"on_each_member's_sign": {"agree": 2, "disagree": 0}, "on_each_pair's_order": {"agree": 1, "disagree": 0}, "mean_difference": -0.075, "mean_absolute_difference_as_percent_of_the_mean_size": 47.5, "mean_absolute_difference_in_changes_between_members_as_percent_of_their_mean_size": 47.5}}}]}